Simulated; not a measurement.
{"formula": "Li4Co3Fe(PO4)4", "space_group": "Pm", "property": "relaxed structure and formation energy", "method": {"name": "r²SCAN+U (U = 2.3 eV on Co and 2.5 eV on Fe)", "program": "dft", "known_error": "On oxides and halides with a U in our tests, it missed measured formation enthalpies by 0.03 eV per atom and volumes by 1% on average. Its competing phases and elements may have used any of our builds. Put on one zero, their energies agreed within 0.13 meV per atom in nine of ten, but about one magnetic run in fifty ended in another state."}, "notes": ["A learned potential took the relaxation's first steps, and DFT finished it. No distortion of lower symmetry was looked for, except any that an order of spins or orbitals brings, so the crystal may be unstable against one.", "The hull is built from a list of measured and predicted phases of these elements, in the same method. Most of those were relaxed by a learned potential and then loosely by DFT, which in a few left the potential's cell as it was.", "The energies of the metals with a U, and of O₂, F₂ and Cl₂, each have a shift that is fitted to measured formation enthalpies.", "A label such as Li1 counts that element's sites, in the structure's order.", "The formation energy is relative to bcc Li, Co's fitted energy, Fe's fitted energy, black P (measured enthalpies usually start from red P or else from white P, which lies higher) and O₂'s fitted energy.", "In our tests on oxides, the gap in r²SCAN with a U missed measured ones by 0.5 eV on average, and was about as often too wide as too narrow.", "r²SCAN+U can choose the wrong magnetic order, or give one to a crystal that really has none."], "caution": "Some of these results are doubtful; see the notes after them.", "structure": {"cell": {"a": 4.7, "b": 5.948, "c": 10.211, "beta": 90.08}, "sites": [["Li", "2c", 0, 0.2509, 0], ["Li", "2c", 0.5008, 0.2506, 0.4963], ["Co", "1a", 0.0202, 0, 0.7163], ["Co", "1a", 0.4794, 0, 0.2179], ["Co", "1b", 0.9798, 0.5, 0.2803], ["Fe", "1b", 0.5289, 0.5, 0.7786], ["P", "1a", 0.5825, 0, 0.9045], ["P", "1a", 0.9169, 0, 0.4033], ["P", "1b", 0.0859, 0.5, 0.5917], ["P", "1b", 0.4162, 0.5, 0.0949], ["O", "1a", 0.2404, 0, 0.4004], ["O", "1a", 0.2591, 0, 0.9005], ["O", "1a", 0.706, 0, 0.0444], ["O", "1a", 0.793, 0, 0.5432], ["O", "1b", 0.2118, 0.5, 0.4521], ["O", "1b", 0.2921, 0.5, 0.9551], ["O", "1b", 0.74, 0.5, 0.0978], ["O", "1b", 0.7619, 0.5, 0.592], ["O", "2c", 0.2199, 0.2938, 0.663], ["O", "2c", 0.2792, 0.2945, 0.166], ["O", "2c", 0.7202, 0.2043, 0.8331], ["O", "2c", 0.7793, 0.2052, 0.3322]], "relaxed_in": "r²SCAN+U (U = 2.3 eV on Co and 2.5 eV on Fe)", "before_relaxation": {"source": "a calculated one from the Materials Project", "space_group": "Pm", "cell": {"a": 4.764, "b": 6.009, "c": 10.327, "beta": 90.02}, "sites": [["Li", "2c", 0, 0.2494, 0], ["Li", "2c", 0.4987, 0.2498, 0.498], ["Co", "1a", 0.0213, 0, 0.7179], ["Co", "1a", 0.4779, 0, 0.2186], ["Co", "1b", 0.9778, 0.5, 0.2795], ["Fe", "1b", 0.5268, 0.5, 0.7794], ["P", "1a", 0.5836, 0, 0.9049], ["P", "1a", 0.9158, 0, 0.4038], ["P", "1b", 0.0843, 0.5, 0.5938], ["P", "1b", 0.4157, 0.5, 0.0945], ["O", "1a", 0.2378, 0, 0.4008], ["O", "1a", 0.2606, 0, 0.901], ["O", "1a", 0.7037, 0, 0.0449], ["O", "1a", 0.7944, 0, 0.5441], ["O", "1b", 0.2049, 0.5, 0.4538], ["O", "1b", 0.2928, 0.5, 0.9553], ["O", "1b", 0.7382, 0.5, 0.0975], ["O", "1b", 0.7626, 0.5, 0.5966], ["O", "2c", 0.2203, 0.294, 0.6645], ["O", "2c", 0.2783, 0.2949, 0.1656], ["O", "2c", 0.7214, 0.2032, 0.8335], ["O", "2c", 0.7777, 0.2045, 0.3328]]}}, "values": {"formation_energy_eV_per_atom": -2.302, "energy_above_hull_meV_per_atom": 1, "band_gap_eV": 2.52, "gap_is_direct": false, "least_direct_gap_eV": 2.63, "density_g_per_cm3": 3.72, "volume_Å3_per_atom": 10.19, "magnetic_order": "ferrimagnetic", "kind_of_order_is_decided_in_this_method": true, "net_moment_μB_per_formula_unit": 1.0, "dimensions_of_bonding": 3, "is_polar": true, "nearest_neighbours_Å": {"P–O": 1.52, "Fe–O": 2.05, "Co–O": 2.06, "Li–O": 2.06}, "neighbours": {"Li1 and Li2": "6 O at 2.06 to 2.18 Å [LiO₆ octahedron, angles 71 to 109°]", "Co1, Co2 and Co3": "6 O at 2.06 to 2.21 Å [CoO₆ octahedron, angles 67 to 117°]", "Fe": "6 O at 2.05 to 2.24 Å [FeO₆ octahedron, angles 67 to 118°]", "P1, P2, P3 and P4": "4 O at 1.52 to 1.56 Å", "O1, O2, O3, O4, O5 and O7": "1 P at 1.52 to 1.54 Å, 2 Li at 2.06 to 2.18 Å and 1 Co at 2.06 to 2.19 Å", "O6 and O8": "1 P at 1.52 to 1.54 Å, 2 Li at 2.07 to 2.16 Å and 1 Fe at 2.12 to 2.20 Å", "O9 and O11": "1 P at 1.56 Å, 1 Co at 2.06 to 2.21 Å, 1 Li at 2.17 Å and 1 Fe at 2.05 to 2.24 Å", "O10 and O12": "1 P at 1.56 Å, 2 Co at 2.06 to 2.20 Å and 1 Li at 2.15 to 2.16 Å"}, "shortest_distances_of_other_pairs_Å": {"Li–Li": 2.96, "Li–Co": 3.21, "Li–Fe": 3.24, "Co–Fe": 3.82, "Co–Co": 3.84}, "lowest_mixture_of_other_formulas": [{"formula": "LiCoPO4", "space_group": "Pnma", "share_of_atoms": 0.75, "formation_energy_eV_per_atom": -2.282, "structure_is_from": "the Materials Project"}, {"formula": "LiFePO4", "space_group": "Pnma", "share_of_atoms": 0.25, "formation_energy_eV_per_atom": -2.363, "structure_is_from": "the Materials Project"}], "energy_above_that_mixture_meV_per_atom": 1}, "notes_on_the_results": {"notes": ["Through its 6 O, Li1 shares edges with 2 Li, 2 Co and 2 P, and corners with 2 Co, 2 Fe and 2 P. Through its 6 O, Li2 shares edges with 2 Li, 1 Co, 1 Fe and 2 P, and corners with 4 Co and 2 P. Through its 6 O, Co1 shares edges with 2 Li and 1 P, and corners with 4 Li, 4 Fe and 4 P. Through their 6 O, Co2 and Co3 each share edges with 2 Li and 1 P, and corners with 4 Li, 4 Co (Co–O–Co 129°) and 4 P. Through its 6 O, Fe shares edges with 2 Li and 1 P, and corners with 4 Li, 4 Co and 4 P. Through its 4 O, each P shares edges with 2 Li, 0 to 1 Co and 0 to 1 Fe, and corners with 2 Li, 2 to 4 Co and 0 to 2 Fe.", "No other structure of this formula was found to lie lower.", "Occupations of the d shells' natural orbitals, out of 1 for each spin, with U = 2.3 eV on Co and 2.5 eV on Fe: Co1, majority 1.00 × 5 and minority 1.00, 0.99, 0.10, 0.09, 0.04; Co2, majority 1.00 × 5 and minority 1.00, 0.99, 0.10, 0.09, 0.04; Co3, majority 1.00 × 5 and minority 1.00, 0.99, 0.10, 0.09, 0.04; Fe, majority 1.00 × 3, 0.99 × 2 and minority 0.99, 0.09 × 2, 0.04, 0.03.", "The electrons with a U may settle in several states, and this is the lowest that a search found in this cell.", "The band gap runs from the top of the valence bands at the zone-boundary point k = (0.5, 0.5, 0) in the minority spin to the bottom of the conduction bands at Γ in the other. The least direct gap within one spin lies at the zone-boundary point k = (0.5, 0, 0). Here k is in the reciprocal axes of the conventional cell."]}, "run_times": {"relaxation_and_ground_state": ["The learned potential PET-OMat, first guess at the structure, which DFT may not use (28 atoms): 10 s on 4 vCPUs (AMD EPYC).", "r²SCAN+U single point, 50 runs: from 14 s (28 atoms, 24 k-points, light settings) to 7.2 min (56 atoms, 70 k-points, spin-polarised) on 4 vCPUs, summing to 44 min.", "r²SCAN+U search for the lowest filling of the orbitals, 2 runs (28 atoms, 12 k-points, spin-polarised, light settings): 31 s to 11 min each on 4 vCPUs (Intel Xeon 6975P-C).", "r²SCAN+U relaxation (28 atoms, 36 k-points, spin-polarised, 6 steps): 72 s on 4 vCPUs (Intel Xeon 6975P-C).", "r²SCAN+U single point with band energies, 2 runs (28 atoms, 140 k-points, spin-polarised): 3.2 min (bands at 24 k-points) and 3.9 min (bands at 94 k-points) on 4 vCPUs (Intel Xeon 6975P-C).", "Together these used 4.3 vCPU-hours."]}}